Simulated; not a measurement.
{"formula": "Mn5Si3", "space_group": "P6_3/mcm", "property": "relaxed structure and ground state", "method": {"name": "LAK", "program": "VASP 6.6.1", "in_general": "The crystal is relaxed with density functional theory in VASP, a plane-wave PAW code, using LAK, a meta-GGA functional, with spin. DFT starts from a learned potential's guess (PET-MAD or PET-OMat) where that lies near the starting structure, and from the starting structure too where the guess goes far. A few collinear magnetic orders are tried wherever a moment survives, and the relaxation keeps the starting symmetry unless such an order lowers it. All this is at 0 K, for perfectly ordered crystals, without zero-point energy, spin–orbit coupling, a Hubbard U or long-range dispersion forces. VASP gives the energies, forces and stresses, and our own optimiser moves the atoms and the cell, with the stress corrected for the finite cutoff."}, "structure": {"cell": {"a": 7.073, "c": 4.895}, "sites": [["Mn", "4d", "1/3", "2/3", 0], ["Mn", "6g", 0.2436, 0, 0.25], ["Si", "6g", 0.5999, 0, 0.25]], "relaxed_in": "LAK", "starting_structure": "a measured one from the Crystallography Open Database", "before_relaxation": {"space_group": "P6_3/mcm", "cell": {"a": 6.91, "c": 4.814}, "sites": [["Mn", "4d", "1/3", "2/3", 0], ["Mn", "6g", 0.2358, 0, 0.25], ["Si", "6g", 0.5992, 0, 0.25]]}}, "values": {"volume_Å3_per_atom": 13.26, "density_g_per_cm3": 5.62, "formation_energy_eV_per_atom": -0.242, "band_gap_eV": 0.0, "magnetic_order": "ferromagnetic", "net_spin_moment_μB_per_formula_unit": 14.83, "largest_atomic_spin_moment_μB": 3.43}, "measured": ["Measured at an unlisted temperature: a = 6.910 Å and c = 4.814 Å (Acta Chemica Scandinavica, 1960; COD 9016260). The relaxed volume is 6.5% larger. In the measured cell, the relaxed fractional coordinates put every atom within 0.06 Å of its measured place."], "notes_on_the_results": {"notes": ["Relaxed Mn₅Si₃: space group P6_3/mcm, 16 atoms in the primitive cell, 13.26 Å³ per atom, 5.62 g/cm³", "Neighbours: Mn1 has 8 Mn (2 at 2.45 and 6 at 2.99 Å) and 6 Si at 2.48 Å. Mn2 has 5 Si (2 at 2.47, 1 at 2.52 and 2 at 2.69 Å) and 10 Mn (2 at 2.98 and 8 at 2.99 Å). Si has 9 Mn at 2.47 to 2.69 Å and 2 Si at 2.83 Å.", "Formation energy: −0.242 eV per atom, from antiferromagnetic δ-Mn (space group Im-3m, not its usual form) and Si (space group Fd-3m).", "Magnetism: ferromagnetic, with a net moment of 14.83 μB per formula unit (μ₀M = 1.630 T). The moments within atomic spheres, whose radii are about 0.4 of each atom's shortest bond and so grow with it, are Mn1 2.63, Mn2 3.43, Si −0.19 μB.", "This is the lowest state found from 16 collinear starts. On the structure relaxed from parallel spins, rougher runs with fewer k-points give the states these energies in meV per Mn, by the share of pairs that are opposed: parallel, 0; none of Mn1–Mn1 at 2.45 Å, none of Mn2–Mn2 at 2.99 Å and 1/3 of Mn1–Mn2 at 2.99 Å, +29; half of Mn1–Mn1 at 2.45 Å, 1/3 of Mn2–Mn2 at 2.99 Å and 1/4 of Mn1–Mn2 at 2.99 Å, +114; all of Mn1–Mn1 at 2.45 Å, 2/3 of Mn2–Mn2 at 2.99 Å and half of Mn1–Mn2 at 2.99 Å, +224. With each relaxed and with the full k-points, the best other state lies 25 meV per Mn higher. The list leaves out further states, from +120 up.", "Band gap (LAK): none, so it is a metal. The density of states at the Fermi level, averaged over about 0.1 eV, is 0.37 per eV per atom. Its spin polarisation is 20%, in favour of the minority spin."]}, "run_times": {"this_calculation": ["VASP, LAK single point, 8 runs (16 atoms, spin-polarised, light settings): from 7.3 min (36 k-points) to 15 min (288 k-points) on 4 vCPUs (AMD EPYC), summing to 96 min.", "VASP, LAK single point, 14 runs (spin-polarised): from 4.8 min (16 atoms, 175 k-points, light settings) to 48 min (32 atoms, 144 k-points) on 16 vCPUs, summing to 4.3 h.", "The learned potential PET-OMat, finite-difference Hessian to precondition DFT's relaxation, 3 runs: from 6 s (16 atoms) to 21 s (32 atoms) on 4 vCPUs (AMD EPYC), summing to 46 s.", "VASP, LAK relaxation, 2 runs (16 atoms, spin-polarised, 6 steps): 36 min (150 k-points) and 37 min (175 k-points) on 16 vCPUs (AMD EPYC).", "VASP, LAK relaxation (32 atoms, 48 k-points, spin-polarised, 7 steps): 1.8 h on 32 vCPUs (AMD EPYC).", "VASP, LAK single point with band energies (16 atoms, 288 k-points, bands at 78 k-points, spin-polarised): 31 min on 16 vCPUs (AMD EPYC).", "Together these used 160 vCPU-hours."]}}